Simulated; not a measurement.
{"material": "ZrO2 with Ti on 3.12% of the cation sites, stress-free", "series": ["Fluorite oxides with 1 Ti on cation sites, in a cell of 32 formula units, stress-free: the host changes", "ZrO2 with 1 X on cation sites, in a cell of 32 formula units, stress-free: the element X changes", "ZrO2 with n Ti on cation sites, in a cell of 32 formula units, stress-free: the number n changes"], "method": "Plane-wave PAW DFT in our DFT code, with static nuclei, in a neutral periodic cell of 32 formula units, Zr31TiO64. Structures were searched with the learned potential PET-MAD, which also proposed the steps, and relaxed on r²SCAN+rVV10's forces at the k-point (¼, ¼, ¼). Values in r²SCAN, PBEsol and LDA are each relaxed again in that functional, on its own lattice, and HSE06's are single points on the r²SCAN+rVV10 structures. Energies, gaps and charges are taken on four k-points that include Γ, after a search for lower electronic states, which also tries spin in the main method, and in the others if the gap is narrow. A gap is between the last filled and the first empty level there, a defect's included. The smooth cutoff is centred at 570 eV, or 510 eV in HSE06. The cell's edges are free and its angles held, but for the monoclinic phase's own. The polar phase's long axis is a, its polar and spacer layers alternate along b, and its polar axis is c. Space groups are those of the pure oxides. Each phase was tested for a plateau by relaxing its atoms further, towards 0.001 eV/Å, and then its cell if they moved, and any fall of over 0.5 meV per formula unit was kept. The cations are in one fixed quasi-random arrangement. Coordinations are Hoppe's effective ones, with their weighted bond lengths. The search for the tetragonal phase leans against forms in which Hf and Zr lose their eighth bond, and of two searches for a sevenfold phase, one that keeps it whole is preferred to one that half collapses. Two cells' levels are lined up by the mean electrostatic potential at their O atoms. There is no vibrational, surface or interface energy.", "known_errors": ["The checks against measurements give mean differences, for r²SCAN+rVV10 unless another method is named. Our marks were set beforehand. A value's is in brackets, and changes between compositions or stresses have to be within 50% of their size, with 80% going the right way.", "The polar phase's lattice constants, against measured ones of HfO2 with Ce, Y or Zr and of ZrO2: 0.6% off on 16 values (mark 1%). This met our marks.", "The HSE06 gap, against a film of Hf0.5Zr0.5O2: 6% too high on 1 value (mark 10%). This met our marks.", "The tetragonal phase's energy over the monoclinic's at 0 K, against the heats of that change in hot HfO2 and ZrO2: 28% too high on 2 values (mark 30%); the change is 98% off. This missed our marks.", "Whether the dopants with which one lab found a high remanent polarisation (Y, La, Sr, Ba, Nd, Sm and Er) favour polar over monoclinic HfO2, at 6.25%, more than those with a low one (Al, Ga, In, Mg, Co and Ni): 42 of 42 pairs go the right way. This met our marks. The order within either group wasn't tested.", "Which way HfO2's phases move with more Y, Sr, Ba, Mg or Ce, against experiment: 5 of 6 go the right way. This met our marks. The wrong one is Mg's.", "Other dopants weren't checked, nor the effects of vacancies or strain.", "VASP's r²SCAN+rVV10 differs by 6% on 23 energies (of 36 meV per formula unit on average).", "In undoped crystals, on 33 energies (of 47 meV per formula unit on average), the differences from the RPA are 6% for r²SCAN+rVV10, 33% for r²SCAN, 13% for PBEsol, 35% for LDA and 50% for HSE06.", "A doped cell's stress-free phases are searched twice, the second time harder. So a lower form may remain.", "Another quasi-random arrangement of the dopants changed 84 energies between phases by 24% on average, and 28 meV per formula unit at most."], "energy_over_the_polar_phase_meV_per_formula_unit": {"monoclinic (P2₁/c)": {"r²SCAN+rVV10": -35.5, "r²SCAN": -51.3, "PBEsol": -54.2, "LDA": -41.3, "HSE06": -63.1, "methods_agree_on_the_sign": "yes"}, "antipolar orthorhombic (Pbca)": {"r²SCAN+rVV10": -12.5, "r²SCAN": -7.8, "PBEsol": -10.1, "LDA": -12.6, "HSE06": -5.0, "methods_agree_on_the_sign": "yes"}, "tetragonal (P4₂/nmc)": {"r²SCAN+rVV10": 21.1, "r²SCAN": 24.0, "PBEsol": 21.2, "LDA": 6.9, "HSE06": 24.8, "methods_agree_on_the_sign": "yes"}}, "lowest_of_these": {"r²SCAN+rVV10": "monoclinic", "r²SCAN": "monoclinic", "PBEsol": "monoclinic", "LDA": "monoclinic", "HSE06": "monoclinic"}, "changes": {"from": "ZrO2, stress-free", "the monoclinic (P2₁/c) phase's energy over the polar phase's, in meV per formula unit": {"r²SCAN+rVV10": -1.3, "r²SCAN": -0.9, "PBEsol": -1.5, "LDA": -1.8, "HSE06": -0.4, "methods_agree_on_the_sign": "too close to tell"}, "the antipolar orthorhombic (Pbca) phase's energy over the polar phase's, in meV per formula unit": {"r²SCAN+rVV10": 1.3, "r²SCAN": 2.2, "PBEsol": 1.1, "LDA": 0.6, "HSE06": 2.4, "methods_agree_on_the_sign": "too close to tell"}, "the tetragonal (P4₂/nmc) phase's energy over the polar phase's, in meV per formula unit": {"r²SCAN+rVV10": -5.7, "r²SCAN": -6.4, "PBEsol": -4.8, "LDA": -3.2, "HSE06": -6.9, "methods_agree_on_the_sign": "yes"}, "the polar phase's gap, in eV": {"r²SCAN+rVV10": -0.97, "r²SCAN": -0.96, "PBEsol": -0.83, "LDA": -0.84, "HSE06": -0.82, "methods_agree_on_the_sign": "yes"}, "the polar phase's last filled and first empty levels, in eV": {"HSE06": [0.01, -0.8]}}, "phases": {"polar orthorhombic (Pca2₁)": {"search": "PET-MAD relaxed 51 starts, of which 51 kept this phase, and r²SCAN+rVV10 refined 2.", "r²SCAN+rVV10": {"a_b_c_A": [5.267, 5.05, 5.075], "volume_per_cation_site_A3": 33.75, "by_element": {"Ti": {"coordination": 5.8, "bond_A": 2.014, "bader_charge_e": 2.35}, "Zr": {"coordination": 6.7, "bond_A": 2.145, "bader_charge_e": 2.69}, "O": {"coordination": 3.4, "bond_A": 2.139, "bader_charge_e": -1.34}}, "mean_anion_shifts_from_fluorite_A": {"tetragonal_along_a": 0.361, "polar_along_c": 0.284, "antipolar_along_c": 0.28}, "rms_shift_from_the_pure_phase_A": 0.04}, "r²SCAN": {"a_b_c_A": [5.286, 5.062, 5.09]}, "PBEsol": {"a_b_c_A": [5.253, 5.041, 5.063]}, "LDA": {"a_b_c_A": [5.207, 5.006, 5.023]}, "gap_eV": {"r²SCAN+rVV10": 3.43, "r²SCAN": 3.44, "PBEsol": 3.04, "LDA": 3.06, "HSE06": 4.7}}, "monoclinic (P2₁/c)": {"search": "PET-MAD relaxed 51 starts, of which 51 kept this phase, and r²SCAN+rVV10 refined 2.", "r²SCAN+rVV10": {"a_b_c_A": [5.285, 5.118, 5.221], "angles_deg": [90.0, 90.0, 99.2], "volume_per_cation_site_A3": 34.86, "by_element": {"Ti": {"coordination": 5.8, "bond_A": 2.015, "bader_charge_e": 2.35}, "Zr": {"coordination": 6.7, "bond_A": 2.141, "bader_charge_e": 2.68}, "O": {"coordination": 3.4, "bond_A": 2.137, "bader_charge_e": -1.34}}}, "r²SCAN": {"a_b_c_A": [5.326, 5.144, 5.214], "angles_deg": [90.0, 90.0, 99.4]}, "PBEsol": {"a_b_c_A": [5.29, 5.118, 5.2], "angles_deg": [90.0, 90.0, 99.6]}, "LDA": {"a_b_c_A": [5.234, 5.075, 5.172], "angles_deg": [90.0, 90.0, 99.5]}, "gap_eV": {"r²SCAN+rVV10": 3.43, "r²SCAN": 3.4, "PBEsol": 3.02, "LDA": 3.06, "HSE06": 4.68}, "last_filled_and_first_empty_levels'_shifts_from_the_polar_phase_eV": {"HSE06": [0.0, -0.02]}}, "antipolar orthorhombic (Pbca)": {"search": "PET-MAD relaxed 51 starts, of which 51 kept this phase, and r²SCAN+rVV10 refined 2.", "r²SCAN+rVV10": {"a_b_c_A": [5.251, 5.021, 5.075], "volume_per_cation_site_A3": 33.46, "by_element": {"Ti": {"coordination": 6.4, "bond_A": 2.045, "bader_charge_e": 2.36}, "Zr": {"coordination": 6.8, "bond_A": 2.148, "bader_charge_e": 2.69}, "O": {"coordination": 3.4, "bond_A": 2.142, "bader_charge_e": -1.34}}}, "r²SCAN": {"a_b_c_A": [5.261, 5.034, 5.09]}, "PBEsol": {"a_b_c_A": [5.24, 5.011, 5.063]}, "LDA": {"a_b_c_A": [5.202, 4.975, 5.022]}, "gap_eV": {"r²SCAN+rVV10": 3.48, "r²SCAN": 3.45, "PBEsol": 3.09, "LDA": 3.13, "HSE06": 4.74}, "last_filled_and_first_empty_levels'_shifts_from_the_polar_phase_eV": {"HSE06": [-0.12, -0.08]}}, "tetragonal (P4₂/nmc)": {"search": "PET-MAD relaxed 51 starts, of which 51 kept this phase, and r²SCAN+rVV10 refined 2.", "r²SCAN+rVV10": {"a_b_c_A": [5.199, 5.077, 5.077], "volume_per_cation_site_A3": 33.5, "by_element": {"Ti": {"coordination": 4.1, "bond_A": 1.881, "bader_charge_e": 2.32}, "Zr": {"coordination": 6.7, "bond_A": 2.153, "bader_charge_e": 2.7}, "O": {"coordination": 3.2, "bond_A": 2.142, "bader_charge_e": -1.34}}, "rms_shift_from_the_pure_phase_A": 0.07, "share_of_Hf_and_Zr_with_eight_bonds_of_those_that_vacancies_allow": 1}, "r²SCAN": {"a_b_c_A": [5.225, 5.087, 5.087]}, "PBEsol": {"a_b_c_A": [5.176, 5.064, 5.064]}, "LDA": {"a_b_c_A": [5.104, 5.028, 5.028]}, "gap_eV": {"r²SCAN+rVV10": 3.92, "r²SCAN": 3.91, "PBEsol": 3.51, "LDA": 3.53, "HSE06": 5.21}, "last_filled_and_first_empty_levels'_shifts_from_the_polar_phase_eV": {"HSE06": [-0.16, 0.35]}}, "non-polar orthorhombic (Pbcn)": {"search": "PET-MAD relaxed 51 starts, of which 51 kept this phase, and r²SCAN+rVV10 refined 2.", "not_found": "In r²SCAN+rVV10 it relaxed to a structure nearer to the tetragonal phase. It ended 0.07 Å rms from the pure tetragonal phase, with 0 atoms over 0.7 Å from its sites, and 3% of the way to the monoclinic phase. That end lies at +21.1 meV per formula unit from the polar phase."}}, "r²SCAN+rVV10_structure_of_the_polar_phase": {"cell_A": [[10.534, 0.0, 0.0], [0.0, 10.101, 0.0], [0.0, 0.0, 10.15]], "fractional_positions": {"Ti": "0.0197 0.0032 0.0031", "Zr": "0.0157 0.0093 0.4991; 0.9855 0.2381 0.2455; 0.9835 0.2397 0.7517; 0.0153 0.5094 0.0003; 0.0144 0.5069 0.5005; 0.9854 0.7424 0.2501; 0.9853 0.7435 0.7496; 0.2345 0.0091 0.2482; 0.2320 0.0084 0.7530; 0.2632 0.2413 0.0009; 0.2656 0.2411 0.5001; 0.2345 0.5082 0.2507; 0.2338 0.5088 0.7495; 0.2648 0.7422 0.0007; 0.2647 0.7419 0.5000; 0.5145 0.0093 0.9997; 0.5153 0.0093 0.5001; 0.4853 0.2416 0.2499; 0.4838 0.2425 0.7497; 0.5152 0.5086 0.9994; 0.5156 0.5088 0.5003; 0.4848 0.7413 0.2505; 0.4841 0.7420 0.7498; 0.7354 0.0082 0.2485; 0.7347 0.0102 0.7495; 0.7664 0.2398 0.9980; 0.7664 0.2417 0.4983; 0.7356 0.5073 0.2497; 0.7353 0.5094 0.7511; 0.7643 0.7447 0.0025; 0.7654 0.7419 0.4999", "O": "0.1343 0.1425 0.1254; 0.1166 0.1444 0.3757; 0.1341 0.1450 0.6280; 0.1076 0.1368 0.8812; 0.0671 0.4088 0.1790; 0.1841 0.4104 0.4317; 0.0657 0.4102 0.6813; 0.1824 0.4089 0.9290; 0.1344 0.6441 0.1265; 0.1153 0.6434 0.3761; 0.1332 0.6451 0.6263; 0.1151 0.6464 0.8768; 0.0640 0.9118 0.1726; 0.1820 0.9087 0.4266; 0.0666 0.9099 0.6782; 0.1801 0.9127 0.9360; 0.3845 0.1062 0.1255; 0.3660 0.1056 0.3752; 0.3834 0.1059 0.6260; 0.3628 0.1078 0.8759; 0.3161 0.3395 0.1812; 0.4341 0.3396 0.4311; 0.3164 0.3411 0.6803; 0.4330 0.3403 0.9313; 0.3842 0.6062 0.1258; 0.3658 0.6061 0.3759; 0.3837 0.6067 0.6255; 0.3649 0.6064 0.8759; 0.3159 0.8398 0.1814; 0.4335 0.8399 0.4317; 0.3142 0.8404 0.6821; 0.4315 0.8417 0.9300; 0.6354 0.1436 0.1249; 0.6167 0.1440 0.3747; 0.6338 0.1455 0.6250; 0.6135 0.1441 0.8753; 0.5667 0.4103 0.1808; 0.6837 0.4102 0.4302; 0.5663 0.4116 0.6817; 0.6840 0.4107 0.9305; 0.6349 0.6440 0.1255; 0.6162 0.6440 0.3755; 0.6345 0.6445 0.6258; 0.6150 0.6453 0.8761; 0.5661 0.9097 0.1799; 0.6839 0.9106 0.4308; 0.5655 0.9105 0.6807; 0.6832 0.9107 0.9310; 0.8898 0.1000 0.1174; 0.8670 0.1056 0.3718; 0.8837 0.1063 0.6230; 0.8623 0.1098 0.8720; 0.8171 0.3368 0.1802; 0.9341 0.3395 0.4282; 0.8165 0.3415 0.6787; 0.9318 0.3441 0.9285; 0.8850 0.6059 0.1265; 0.8658 0.6061 0.3761; 0.8846 0.6073 0.6267; 0.8658 0.6144 0.8772; 0.8147 0.8371 0.1846; 0.9339 0.8407 0.4304; 0.8168 0.8408 0.6823; 0.9370 0.8558 0.9360"}}, "run_times": ["one phase's search with PET-MAD, and its r²SCAN+rVV10 relaxations in our DFT code, 5 runs (96 atoms): 184 to 346 s each on 4 vCPUs (AMD EPYC).", "one phase's search with PET-MAD, and its r²SCAN+rVV10 relaxations in our DFT code, 5 runs (96 atoms): 133 to 227 s each on 8 vCPUs (AMD EPYC).", "tighter r²SCAN+rVV10 relaxations of the phases in our DFT code, 4 runs (96 atoms): 67 to 223 s each on 8 vCPUs (AMD EPYC, Intel Xeon).", "r²SCAN+rVV10 single points in our DFT code, with a search for lower electronic states and Bader charges (96 atoms): 964 s on 8 vCPUs (AMD EPYC).", "the phases, bands and saddle relaxed again in r²SCAN, in our DFT code, with steps from PET-MAD (96 atoms): 1,619 s on 4 vCPUs (AMD EPYC).", "tighter r²SCAN relaxations of the phases in our DFT code (96 atoms): 275 s on 8 vCPUs (Intel Xeon).", "r²SCAN single points in our DFT code, with a search for lower electronic states (96 atoms): 392 s on 8 vCPUs (AMD EPYC).", "the phases, bands and saddle relaxed again in PBEsol, in our DFT code, with steps from PET-MAD (96 atoms): 1,170 s on 4 vCPUs (AMD EPYC).", "tighter PBEsol relaxations of the phases in our DFT code (96 atoms): 601 s on 8 vCPUs (Intel Xeon).", "PBEsol single points in our DFT code, with a search for lower electronic states (96 atoms): 95 s on 8 vCPUs (AMD EPYC).", "the phases, bands and saddle relaxed again in LDA, in our DFT code, with steps from PET-MAD (96 atoms): 1,786 s on 4 vCPUs (AMD EPYC).", "tighter LDA relaxations of the phases in our DFT code (96 atoms): 235 s on 8 vCPUs (Intel Xeon).", "LDA single points in our DFT code, with a search for lower electronic states (96 atoms): 88 s on 8 vCPUs (AMD EPYC).", "HSE06 single points in our DFT code, with a search for lower electronic states (96 atoms): 60 s on one H200.", "r²SCAN+rVV10 single points in our DFT code, with a search for lower electronic states (96 atoms): 108 s on 16 vCPUs (Intel Xeon).", "HSE06 single points in our DFT code, with a search for lower electronic states (96 atoms): 59 s on one H100."]}